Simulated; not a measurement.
{"formula": "Ti3TaMn", "space_group": "C2/m", "property": "relaxed structure and formation energy", "method": {"name": "r²SCAN", "program": "dft", "known_error": "On alloys and other crystals with few anions or none in our tests, it missed measured formation enthalpies by 0.05 eV per atom and volumes by 1.5% on average. Its competing phases and elements may have used any of our builds. Put on one zero, their energies agreed within 0.13 meV per atom in nine of ten, but about one magnetic run in fifty ended in another state."}, "notes": ["A learned potential took the relaxation's first steps, and DFT finished it. No distortion of lower symmetry was looked for, except any that an order of spins or orbitals brings, so the crystal may be unstable against one.", "The values with spin–orbit coupling rest on a further run, with no atom moved. All the others leave it out.", "The hull is built from a list of measured and predicted phases of these elements, in the same method. Most of those were relaxed by a learned potential and then loosely by DFT, which in a few left the potential's cell as it was.", "In our tests the cohesive energies of 22 transition metals missed by 0.4 eV per atom on average, and a compound carries its elements' errors in proportion.", "The states at the Fermi level are averaged over about 0.1 eV.", "A label such as Ti1 counts that element's sites, in the structure's order.", "The formation energy is relative to ω-Ti (lower in r²SCAN than its usual form), bcc Ta and antiferromagnetic δ-Mn (lower in r²SCAN than its usual form).", "Our list of phases has no other structure of this formula, so none was compared."], "values": {"formation_energy_eV_per_atom": -0.011, "energy_above_hull_meV_per_atom": 43, "cohesive_energy_eV_per_atom": 5.06, "band_gap_eV": 0.0, "states_at_fermi_level_per_eV_per_atom": 0.97, "unenhanced_sommerfeld_coefficient_mJ_per_K2_per_mol_of_atoms": 2.29, "density_g_per_cm3": 8.01, "volume_Å3_per_atom": 15.74, "magnetic_order": "none", "formation_energy_with_spin_orbit_eV_per_atom": -0.016, "band_gap_with_spin_orbit_eV": 0.0, "states_at_fermi_level_with_spin_orbit_per_eV_per_atom": 0.98, "dimensions_of_bonding": 3, "is_polar": false, "nearest_neighbours_Å": {"Ti–Mn": 2.5, "Ta–Mn": 2.61, "Ti–Ti": 2.8}, "neighbours": {"Ti1": "2 Mn at 2.50 Å (75° apart), 7 Ti at 2.80 to 3.03 Å and 3 Ta (2 at 2.83 and 1 at 2.95 Å) [distorted anticuboctahedron]", "Ti2": "4 Mn (2 at 2.53 and 2 at 2.67 Å), 3 Ta (2 at 2.89 and 1 at 3.02 Å) and 6 Ti (2 at 2.90, 2 at 2.91 and 2 at 3.03 Å)", "Ti3": "9 Ti at 2.80 to 3.03 Å and 3 Ta (2 at 2.93 and 1 at 3.16 Å)", "Ta": "2 Mn at 2.61 Å, 9 Ti at 2.83 to 3.16 Å and 2 Ta at 3.03 Å", "Mn": "6 Ti (2 at 2.50, 2 at 2.53 and 2 at 2.67 Å), 2 Ta at 2.61 Å and 3 Mn (2 at 3.03 and 1 at 3.07 Å)"}, "lowest_mixture_of_other_formulas": [{"formula": "Ti", "share_of_atoms": 0.567}, {"formula": "TiTa5Mn6", "space_group": "Cmmm", "share_of_atoms": 0.4, "formation_energy_eV_per_atom": -0.135, "structure_is_from": "Alexandria"}, {"formula": "Ta", "space_group": "P-42_1m", "share_of_atoms": 0.033, "formation_energy_eV_per_atom": -0.01, "lies_below_the_elements_reference": true, "structure_is_from": "the Materials Project"}], "energy_above_that_mixture_meV_per_atom": 43}, "structure": {"cell": {"a": 10.286, "b": 3.035, "c": 10.085, "beta": 91.43}, "sites": [["Ti", "4i", 0.038, 0, 0.1871], ["Ti", "4i", 0.1353, 0, 0.461], ["Ti", "4i", 0.3628, 0, 0.0334], ["Ta", "4i", 0.2388, 0, 0.7434], ["Mn", "4i", 0.445, 0, 0.3571]], "relaxed_in": "r²SCAN", "before_relaxation": {"source": "a calculated one from the Alexandria database", "space_group": "C2/m", "cell": {"a": 10.291, "b": 3.045, "c": 10.11, "beta": 90.96}, "sites": [["Ti", "4i", 0.0397, 0, 0.185], ["Ti", "4i", 0.1359, 0, 0.4608], ["Ti", "4i", 0.3615, 0, 0.0357], ["Ta", "4i", 0.2389, 0, 0.743], ["Mn", "4i", 0.4457, 0, 0.3565]]}}, "notes_on_the_results": {"notes": ["No lower state came from starting with parallel or opposed spins."]}, "run_times": {"relaxation_and_ground_state": ["The learned potential PET-OMat, first guess at the structure, which DFT may not use (10 atoms): 8 s on 4 vCPUs (AMD EPYC).", "r²SCAN single point, 5 runs (10 atoms): from 15 s (240 k-points, light settings) to 30 s (80 k-points, spin-polarised) on 4 vCPUs (AMD EPYC), summing to 97 s.", "r²SCAN single point, 24 runs: from 10 s (10 atoms, 225 k-points, spin-polarised, light settings) to 2.1 min (20 atoms, 96 k-points, spin-polarised, light settings) on 16 vCPUs (AMD EPYC), summing to 15 min.", "r²SCAN relaxation (10 atoms, 240 k-points, 6 steps): 15 s on 16 vCPUs (AMD EPYC).", "r²SCAN single point with band energies (10 atoms, 300 k-points, bands at 416 k-points): 20 s on 16 vCPUs (AMD EPYC).", "r²SCAN single point with density of states (10 atoms, 144 k-points, 1,152-point k-mesh for the density of states): 11 s on 16 vCPUs (AMD EPYC).", "r²SCAN+SOC single point with density of states (10 atoms, 144 k-points, 1,152-point k-mesh for the density of states): 45 s on 16 vCPUs (AMD EPYC).", "Together these used 4.6 vCPU-hours."]}}